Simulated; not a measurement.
{"formula": "Tm(OH)2Cl", "space_group": "Pnma", "property": "refractive index and optical absorption", "method": {"name": "r²SCAN+rVV10 by independent particles, moved to HSE06's gap, without excitons, local fields, phonons or spin–orbit coupling", "program": "our DFT code"}, "notes": ["Local fields would lower the index and the absorption most for light polarised perpendicular to its layers. In our tests on four layered semiconductors, that index less the one within the layers was 0.2 to 0.6 too high, so a large birefringence may be half the real one, and a small one many times too small or of the wrong sign. The 4f electrons of Tm are held in the core, so every transition from or to them is missing, and the real crystal can absorb light below these onsets.", "The onsets share the error of HSE06's gap. In our tests on 19 crystals other than halides to which it gave over 6 eV, HSE06 missed the measured gap, mostly an edge of absorption, by 0.65 eV on average, and was usually too narrow.", "The remaining notes are on the crystal's structure and ground state.", "Tm is calculated as trivalent, with its 4f electrons held in the core, so their moment and levels are left out. Its PAW file is pslibrary's, regenerated with an added f projector that was set by agreement with VASP.", "Tm's empty 4f level may really lie below the conduction band, and narrow the gap.", "The gap in r²SCAN+rVV10 is usually too narrow, unless a real 4f level lies inside it."], "values": {"refractive_index_at_long_wavelengths": 1.8, "electronic_permittivity": 3.25, "refractive_index_at_589_nm": 1.82, "refractive_index_at_589_nm_by_polarisation": {"along a": 1.84, "along b": 1.84, "along c": 1.79}, "birefringence_at_long_wavelengths": 0.053, "birefringence_at_589_nm": 0.055, "abbe_number": 56, "onset_of_direct_absorption_at_1_per_μm_eV": 7.0, "onset_above_band_gap_eV": 0.69, "onset_of_direct_absorption_at_10_per_μm_eV": 7.35, "direct_absorption_at_589_nm_per_μm": 0, "efficiency_of_an_ideal_solar_cell_0.5_μm_thick_by_direct_absorption_percent": 0.0}, "structure": {"cell": {"a": 12.533, "b": 3.511, "c": 6.114}, "sites": [["Tm", "4c", 0.054, 0.25, 0.2495], ["O", "4c", 0.0464, 0.25, 0.6309], ["O", "4c", 0.4197, 0.25, 0.5006], ["H", "4c", 0.1176, 0.25, 0.6928], ["H", "4c", 0.3463, 0.25, 0.4506], ["Cl", "4c", 0.2866, 0.25, 0.8913]], "relaxed_in": "r²SCAN+rVV10", "starting_structure": "a measured one from the Crystallography Open Database"}, "ground_state": {"method": "r²SCAN+rVV10", "program": "our DFT code", "energy_above_hull_meV_per_atom": 0, "magnetic_order_without_4f_moments": "none"}, "notes_on_the_results": {"notes": ["Every transition is moved up by 1.00 eV, which makes the least direct gap 6.31 eV, as in HSE06. That is also its band gap.", "The transition across r²SCAN+rVV10's least direct gap, at Γ, is forbidden or nearly so: its Kane energy 2|p|²/m is under 0.01 eV. The first transition at that point whose mean Kane energy is 1 eV or more lies 0.68 eV higher.", "Direct absorption that is under 1 per μm, but can still matter in a thick piece, begins at the least direct gap of 6.31 eV.", "Some polarisation reaches 1 per μm at 6.97 eV, and at 7.35 eV all of them do, a spread of 0.38 eV. By axis, it is first reached at 7.35 eV along a, 7.05 eV along b and 6.97 eV along c.", "Up to 13 eV, the mean ε₂, smoothed, has a peak of 5.4 at 9.5 eV."], "on_the_method": {"known_error": "We have no test with 4f electrons held in the core, and in our tests on 54 other crystals with direct gaps over 1.2 eV, it missed the refractive index measured below the gap by 3% on average."}}, "run_times": {"this_property": ["Our DFT code, HSE06 single point with band energies (24 atoms, 30 k-points, bands at 4 k-points): 1.8 min on 16 vCPUs (AMD EPYC).", "Our DFT code, r²SCAN+rVV10 single point with independent-particle optics, 2 runs (24 atoms, 64 k-points): 32 s (1 k-point for the optics, 62 empty bands) and 8.9 min (83 empty bands) on 4 vCPUs (AMD EPYC).", "Together these used 66 vCPU-minutes."]}}